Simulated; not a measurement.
{"formula": "V6GaAs", "space_group": "Pm-3", "property": "magnetic ordering temperature, exchange couplings and magnons", "method": {"name": "r²SCAN linear response, with a classical Monte Carlo", "program": "The DFT code and UppASD 6.0.2"}, "notes": ["The spins are turned slightly, with all the electrons free to relax, and the energy is mapped on E = −Σ J e·e over pairs of unit vectors, so a positive J favours parallel spins.", "The model leaves out anisotropy, which can hold a collinear order against a small gain.", "The Curie–Weiss temperature is much rougher than an ordering temperature, and can have the wrong sign where couplings compete.", "A coupling's neighbours are the number of such pairs that an atom of its first site has, on average."], "caution": "Some of these results are doubtful; see the notes after them.", "structure": {"cell": {"a": 4.732}, "sites": [["V", "6f", 0.2533, 0, 0.5], ["Ga", "1a", 0, 0, 0], ["As", "1b", 0.5, 0.5, 0.5]], "relaxed_in": "r²SCAN", "starting_structure": "a calculated one, made by putting other elements into a structure from the Materials Project or the Crystallography Open Database and relaxing it with the learned potential PET-OMat"}, "values": {"curie_temperature_K": null, "mean_field_temperature_K": null, "curie_weiss_temperature_K": 13, "model_keeps_the_order": false, "magnon_bandwidth_meV": null, "mean_spins_with_what_they_induce_μB": {"V": 0.19}, "chief_couplings": [{"pair": "V–V", "distance_Å": 2.34, "neighbours": 1, "J_meV": -1.5}, {"pair": "V–V", "distance_Å": 2.4, "neighbours": 1, "J_meV": -0.79}, {"pair": "V–V", "distance_Å": 2.9, "neighbours": 8, "J_meV": -0.35}, {"pair": "V–V", "distance_Å": 4.44, "neighbours": 8, "J_meV": 0.12}, {"pair": "V–V", "distance_Å": 4.73, "neighbours": 2, "J_meV": 0.45}, {"pair": "V–V", "distance_Å": 4.73, "neighbours": 4, "J_meV": 0.01}, {"pair": "V–V", "distance_Å": 5.31, "neighbours": 2, "J_meV": 0.18}, {"pair": "V–V", "distance_Å": 5.31, "neighbours": 2, "J_meV": 0.11}, {"pair": "V–V", "distance_Å": 5.55, "neighbours": 8, "J_meV": 0.1}]}, "ground_state": {"method": "r²SCAN", "program": "dft", "energy_above_hull_meV_per_atom": 26, "magnetic_order": "ferromagnetic", "kind_of_order_is_decided_in_this_method": false}, "notes_on_the_results": {"notes": ["No d or f shell in it has a moment of over 0.25 μB, so the model takes the atoms with the largest moments for its spins. Such moments needn't act as rigid spins, so its temperatures may be far off.", "In this calculation it is a metal.", "All of one atom's couplings add up to: V +3.24 meV. The model fades them out between 12 and 24 Å, and each sum is of the faded ones, though the chief couplings are given whole. Couplings that aren't listed change these sums markedly.", "Cooled in UppASD, the model ends in another collinear order, 0.13 meV per spin below this order. That gain is 7.5% of the cooled state's energy. In that state the V–V pairs at 2.34 Å that are parallel in this order have a mean cosine of −1.00, and the V–V pairs at 2.90 Å that are parallel in this order have a mean cosine of 0.00.", "In a classical Monte Carlo (UppASD) the cooled state orders at 6.3 K, against 14 K in mean field. Since that state isn't the collinear order that was calculated, neither of its temperatures is given as a value. Couplings from small turns may not hold so far from the calculated order, so they suggest only that turning some spins would lower it. Moments this small change their size as they turn, which the model leaves out, so the temperatures may be wrong by a factor of two or more.", "The response is on a k-mesh of 864 points, with a smearing of 0.1 eV.", "A metal's distant couplings converge slowly. In our test on 142 metals of up to 16 atoms, by the force theorem, a k-mesh 1.5 times as fine, with the couplings faded out by 36 Å, changed the mean-field temperature by a median 1%. It changed those stiffnesses and magnon speeds that we would give as values by a median 3%, and one in ten by over 14%, and it reversed the order's stability against small turns in 9 of the metals.", "The remaining notes are on the crystal's structure and ground state.", "The magnetic order is undecided, since the lowest states are too close to rank with confidence. DFT often gives a metal weak moments that the real one lacks, so this one's may not be real."]}, "run_times": {"this_property": ["r²SCAN single point (8 atoms, 128 k-points, spin-polarised, light settings): 8 s on 4 vCPUs (AMD EPYC).", "r²SCAN single point with exchange couplings (8 atoms, 864 k-points, spin-polarised): 21 min on 8 vCPUs (Intel Xeon).", "UppASD, classical Heisenberg Monte Carlo temperature scan with the model's ground state (6 spins and 9,780 couplings per cell, supercells of some thousands of spins): 12 min on 4 vCPUs (AMD EPYC).", "Together these used 3.7 vCPU-hours."]}}